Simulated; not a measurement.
{"material": "TaPd₃ on ZnO(10-10)", "family": "contacts to zinc oxide and gallium oxide", "design": {"semiconductor": "ZnO", "face": "(10-10)", "contact": "TaPd3"}, "name": "TaPd₃ on ZnO(10-10)", "semiconductor": "ZnO", "semiconductor_face": "(10-10)", "contact": "TaPd3", "contact_structure": "relaxed from COD 1523443", "contact_space_group": "I4/mmm", "spin": "none, so any magnetic order is left out", "terminating_element": null, "segregated_element": null, "method": "Periodic cells of alternating semiconductor and contact, each with two interfaces and its own orientation of the contact, which takes the strain. The learned potential PET-MAD chose each cell's endings and arrangement. Our DFT code then relaxed all but the semiconductor's middle in r²SCAN (PAW, 480 eV). A barrier joins r²SCAN's Fermi level to the bulk's HSE06 band edges through the electrostatic potential in that middle, with spin–orbit coupling in the valence edge. It and the interface energy are means of the cell's two interfaces. The interface energy is against the bulk semiconductor and the strained contact, whose strain energy is the learned potential's, at the chemical potentials given, which are in the middle of any range that is left free, and against the pure element for any added atoms. That with no reservoir has each cell at the potentials that favour it least, of those that the two crystals allow. A relaxation has settled once its forces are under 0.12 eV/Å and the next step promises under 0.03 eV, or once they are under 0.35 eV/Å and two steps have gained under 0.03 eV.", "check_against_measurements": {"summary": "This method failed its comparison with measurements on such contacts. Against published electron barriers of 28 contacts on ZnO and β-Ga₂O₃, it was 0.57 eV off (root mean square), and 0.28 eV too low on average. The difference between two contacts was 0.75 eV off, which is worse than the 0.25 eV of predicting none, as it makes barriers vary with the metal far more than measured ones do. Compounds and interface energies are unchecked. That comparison came before the search was made to favour stoichiometric faces, and a rerun of most of its cases was still worse than predicting none. The calculated gaps of ZnO and β-Ga₂O₃ are only 2.50 and 4.19 eV, against a measured 3.35 (as quoted in Allen's thesis, University of Canterbury, 2008) and 4.88 (as quoted by Mock et al., Physical Review B 96, 245205, 2017), so hole barriers are probably too low. So these values are this method's, and aren't known to be a real contact's.", "properties": {}}, "notes": ["with one cell, the barrier is that of the arrangement found, and another search could give a different one", "every interface is clean and at 0 K; the search lets the outer 3 to 4 Å of each crystal mix, which for a reactive metal can take up most or all of the contact, as that may be only 11 Å thick", "the search is short and can miss the lowest arrangement, and the barriers have no image lowering or band bending", "the k-mesh is shifted to leave out the zone's centre, so states at a band's very edge aren't sampled; a negative barrier means that the Fermi level lies in the band, and its size is rough", "VASP supplied the band edges' small steps from the k-mesh to the true extrema, and the spin–orbit shift", "in choosing the cells, any more or less O than a stoichiometric face has was priced at whichever end of the semiconductor's range of chemical potentials favours it least"], "caution": "Some of these results are doubtful; see the notes after them.", "electron_barrier_eV": -0.14, "hole_barrier_eV": 2.64, "hse06_band_gap_eV": 2.5, "interface_energy_J_per_m2": 0.74, "interface_energy_with_no_reservoir_J_per_m2": 0.74, "values_are": "means over the cells", "cells_without_a_result": 0, "barrier_standard_error_eV": 0.27, "barrier_standard_error_is": "from the 0.27 eV by which such a contact's cells usually scatter", "chemical_potentials_against_the_elements_eV": {"Zn": -1.64, "O": -1.64, "Ta": -0.98, "Pd": -0.33}, "cells": [{"contact_face": "(112)", "contact_strains_percent": [-0.0, -5.1], "area_angstrom2": 50.8, "formula": "O54Pd36Ta12Zn54", "electron_barrier_eV": -0.14, "hole_barrier_eV": 2.64, "interface_energy_J_per_m2": 0.74, "k_mesh": [6, 4, 1], "largest_force_eV_per_angstrom": 0.111, "relaxation_settled": true, "thickest_mixed_layer_angstrom": 0.0, "contact_atoms": 48, "contact_atoms_over_3.6_angstrom_from_the_semiconductors": 32, "structure_from_the_learned_potential": {"lattice_angstrom": [[0.0, 5.226, 0.0], [-9.716, 0.0, 0.0], [-0.563, 0.003, 39.961]], "species": ["Ta", "Pd", "Pd", "Pd", "Pd", "Ta", "Pd", "Pd", "Pd", "Pd", "Pd", "Pd", "Pd", "Pd", "Ta", "Ta", "Zn", "Zn", "O", "O", "O", "Zn", "O", "O", "O", "Zn", "Zn", "Zn", "O", "O", "Zn", "Zn", "O", "Zn", "O", "O", "Zn", "O", "Zn", "Zn", "O", "O", "O", "Zn", "Zn", "Zn", "Zn", "O", "Zn", "O", "Zn", "O", "Zn", "O", "Zn", "O", "Zn", "O", "Zn", "O", "Zn", "O", "Zn", "O", "Zn", "O", "Zn", "O", "Zn", "O", "Zn", "O", "Zn", "O", "Zn", "O", "Zn", "O", "Zn", "O", "Zn", "O", "Zn", "O", "Zn", "O", "Zn", "O", "Zn", "O", "Zn", "O", "Zn", "O", "Zn", "Zn", "Zn", "O", "O", "O", "Zn", "Zn", "O", "Zn", "O", "O", "Zn", "O", "Zn", "Zn", "O", "O", "Zn", "Zn", "Zn", "O", "O", "O", "Zn", "O", "O", "O", "Zn", "Zn", "Ta", "Ta", "Pd", "Pd", "Pd", "Pd", "Pd", "Pd", "Pd", "Pd", "Ta", "Pd", "Pd", "Pd", "Pd", "Ta", "Ta", "Ta", "Pd", "Pd", "Pd", "Pd", "Pd", "Pd", "Ta", "Ta", "Pd", "Pd", "Pd", "Pd", "Pd", "Pd"], "cartesian_positions_angstrom": [[-1.463, 3.04, -16.552], [-1.419, 0.419, -16.511], [-3.88, 1.726, -16.591], [-3.856, 4.355, -16.584], [-6.292, 0.418, -16.472], [-6.329, 3.042, -16.504], [-8.726, 1.725, -16.485], [-8.725, 4.348, -16.489], [-2.297, 1.728, -14.349], [-4.665, 3.073, -14.363], [-2.256, 4.34, -14.269], [-7.052, 1.734, -14.225], [-7.079, 4.332, -14.189], [-9.585, 3.054, -14.167], [-4.698, 0.407, -13.919], [-9.6, 0.452, -13.336], [-1.531, 2.826, -12.206], [-8.065, 2.865, -12.163], [-4.683, 0.565, -12.075], [-8.241, 0.517, -12.053], [-1.23, 0.613, -12.042], [-5.239, 2.618, -12.081], [-1.634, 3.213, -10.326], [-4.908, 3.172, -10.287], [-8.092, 3.203, -10.271], [-1.599, 5.193, -10.214], [-4.838, 5.146, -10.216], [-8.097, 5.188, -10.164], [-3.223, 0.583, -9.349], [-6.452, 0.578, -9.336], [-3.247, 2.558, -9.37], [-0.02, 2.573, -9.338], [-9.712, 0.602, -9.288], [-6.506, 2.549, -9.279], [-3.243, 3.214, -7.525], [-0.008, 3.22, -7.494], [-3.234, 5.194, -7.445], [-6.482, 3.22, -7.463], [-6.472, 5.197, -7.422], [-9.719, 5.198, -7.407], [-4.848, 0.618, -6.545], [-8.09, 0.62, -6.534], [-1.629, 0.62, -6.534], [-1.631, 2.599, -6.539], [-4.846, 2.598, -6.53], [-8.113, 2.598, -6.521], [-4.857, 0.003, -4.65], [-4.857, 3.247, -4.687], [-1.621, -0.0, -4.645], [-1.621, 3.245, -4.692], [-8.096, 0.001, -4.643], [-8.098, 3.248, -4.68], [-6.478, 2.62, -3.74], [-6.478, 0.64, -3.74], [-3.239, 2.62, -3.74], [-3.239, 0.64, -3.74], [0.0, 2.62, -3.74], [0.0, 0.64, -3.74], [-3.239, 0.008, -1.87], [-3.239, 3.253, -1.87], [0.0, 0.008, -1.87], [0.0, 3.253, -1.87], [-6.478, 0.008, -1.87], [-6.478, 3.253, -1.87], [-4.858, 2.62, -0.935], [-4.858, 0.64, -0.935], [-1.619, 2.62, -0.935], [-1.619, 0.64, -0.935], [-8.097, 2.62, -0.935], [-8.097, 0.64, -0.935], [-1.619, 0.008, 0.935], [-1.619, 3.253, 0.935], [-8.097, 0.008, 0.935], [-8.097, 3.253, 0.935], [-4.858, 0.008, 0.935], [-4.858, 3.253, 0.935], [-3.239, 2.62, 1.87], [-3.239, 0.64, 1.87], [0.0, 2.62, 1.87], [0.0, 0.64, 1.87], [-6.478, 2.62, 1.87], [-6.478, 0.64, 1.87], [0.0, 0.008, 3.74], [0.0, 3.253, 3.74], [-6.478, 0.008, 3.74], [-6.478, 3.253, 3.74], [-3.239, 0.008, 3.74], [-3.239, 3.253, 3.74], [-1.618, 2.615, 4.646], [-1.618, 0.634, 4.69], [-8.098, 2.618, 4.651], [-8.098, 0.637, 4.686], [-4.859, 2.616, 4.644], [-4.857, 0.638, 4.679], [-4.842, 5.218, 6.522], [-8.105, 5.218, 6.531], [-1.608, 5.219, 6.539], [-1.608, 3.239, 6.533], [-4.863, 3.24, 6.532], [-8.103, 3.238, 6.544], [-3.235, 2.594, 7.408], [-6.479, 2.595, 7.426], [-6.471, 0.618, 7.465], [-0.001, 2.591, 7.444], [-3.23, 0.616, 7.494], [-9.711, 0.61, 7.521], [-6.445, 5.178, 9.284], [-3.242, 3.228, 9.285], [-3.22, 5.199, 9.339], [0.01, 5.183, 9.364], [-6.494, 3.206, 9.336], [-0.009, 3.209, 9.346], [-4.853, 2.593, 10.175], [-8.11, 2.552, 10.215], [-1.637, 2.59, 10.203], [-8.047, 0.577, 10.283], [-4.86, 0.61, 10.278], [-1.602, 0.61, 10.323], [-7.737, 5.26, 12.082], [-1.992, 3.228, 12.034], [-4.696, 3.178, 12.053], [-8.249, 3.195, 12.075], [-4.881, 0.258, 12.17], [-1.689, 0.233, 12.205], [-3.33, 3.083, 13.33], [-8.232, 3.029, 13.919], [-3.346, 0.467, 14.17], [-5.85, 1.731, 14.194], [-5.877, 4.357, 14.24], [-0.948, 1.74, 14.266], [-0.924, 4.355, 14.349], [-8.262, 0.47, 14.373], [-4.201, 4.345, 16.493], [-4.21, 1.74, 16.506], [-6.604, 0.434, 16.512], [-6.638, 3.036, 16.483], [-1.797, 3.035, 16.508], [-9.075, 1.746, 16.594], [-9.052, 4.344, 16.596], [-1.754, 0.433, 16.556], [-0.269, 3.042, 18.803], [-5.116, 3.042, 18.772], [-5.077, 0.429, 18.806], [-0.225, 0.43, 18.868], [-2.669, 1.737, 18.832], [-7.519, 1.739, 18.85], [-2.669, 4.349, 18.827], [-7.517, 4.348, 18.854], [-8.381, 0.428, 21.197], [-3.512, 0.429, 21.162], [-3.551, 3.043, 21.098], [-8.416, 3.042, 21.166], [-1.107, 4.349, 21.137], [-5.974, 4.351, 21.122], [-1.107, 1.736, 21.142], [-5.978, 1.735, 21.119]]}, "structure_relaxed_in_r2scan": {"lattice_angstrom": [[0.0, 5.226, 0.0], [-9.716, 0.0, 0.0], [-0.618, 0.001, 39.913]], "species": ["Ta", "Pd", "Pd", "Pd", "Pd", "Ta", "Pd", "Pd", "Pd", "Pd", "Pd", "Pd", "Pd", "Pd", "Ta", "Ta", "Zn", "Zn", "O", "O", "O", "Zn", "O", "O", "O", "Zn", "Zn", "Zn", "O", "O", "Zn", "Zn", "O", "Zn", "O", "O", "Zn", "O", "Zn", "Zn", "O", "O", "O", "Zn", "Zn", "Zn", "Zn", "O", "Zn", "O", "Zn", "O", "Zn", "O", "Zn", "O", "Zn", "O", "Zn", "O", "Zn", "O", "Zn", "O", "Zn", "O", "Zn", "O", "Zn", "O", "Zn", "O", "Zn", "O", "Zn", "O", "Zn", "O", "Zn", "O", "Zn", "O", "Zn", "O", "Zn", "O", "Zn", "O", "Zn", "O", "Zn", "O", "Zn", "O", "Zn", "Zn", "Zn", "O", "O", "O", "Zn", "Zn", "O", "Zn", "O", "O", "Zn", "O", "Zn", "Zn", "O", "O", "Zn", "Zn", "Zn", "O", "O", "O", "Zn", "O", "O", "O", "Zn", "Zn", "Ta", "Ta", "Pd", "Pd", "Pd", "Pd", "Pd", "Pd", "Pd", "Pd", "Ta", "Pd", "Pd", "Pd", "Pd", "Ta", "Ta", "Ta", "Pd", "Pd", "Pd", "Pd", "Pd", "Pd", "Ta", "Ta", "Pd", "Pd", "Pd", "Pd", "Pd", "Pd"], "cartesian_positions_angstrom": [[-1.39, 3.05, -16.49], [-1.384, 0.427, -16.484], [-3.842, 1.735, -16.573], [-3.814, 4.364, -16.556], [-6.271, 0.427, -16.457], [-6.269, 3.049, -16.465], [-8.687, 1.733, -16.441], [-8.682, 4.362, -16.448], [-2.305, 1.738, -14.326], [-4.651, 3.079, -14.339], [-2.272, 4.347, -14.227], [-7.053, 1.741, -14.192], [-7.075, 4.339, -14.147], [-9.594, 3.079, -14.136], [-4.68, 0.421, -13.996], [-9.61, 0.466, -13.375], [-1.529, 2.816, -12.204], [-8.078, 2.854, -12.155], [-4.666, 0.564, -12.137], [-8.262, 0.556, -12.05], [-1.199, 0.663, -12.013], [-5.375, 2.581, -12.106], [-1.644, 3.219, -10.319], [-4.926, 3.167, -10.33], [-8.112, 3.211, -10.262], [-1.599, 5.203, -10.238], [-4.841, 5.145, -10.288], [-8.113, 5.201, -10.189], [-3.239, 0.582, -9.365], [-6.449, 0.579, -9.356], [-3.269, 2.558, -9.396], [-0.037, 2.574, -9.336], [-9.717, 0.607, -9.271], [-6.51, 2.554, -9.291], [-3.251, 3.212, -7.533], [-0.013, 3.22, -7.48], [-3.239, 5.195, -7.474], [-6.485, 3.221, -7.465], [-6.471, 5.2, -7.454], [-9.722, 5.197, -7.411], [-4.851, 0.616, -6.548], [-8.086, 0.618, -6.535], [-1.639, 0.618, -6.535], [-1.642, 2.597, -6.546], [-4.849, 2.596, -6.538], [-8.113, 2.596, -6.526], [-4.857, 0.003, -4.664], [-4.857, 3.246, -4.685], [-1.622, -0.001, -4.656], [-1.622, 3.244, -4.687], [-8.095, 0.001, -4.655], [-8.098, 3.248, -4.675], [-6.478, 2.62, -3.74], [-6.478, 0.64, -3.74], [-3.239, 2.62, -3.74], [-3.239, 0.64, -3.74], [0.0, 2.62, -3.74], [0.0, 0.64, -3.74], [-3.239, 0.008, -1.87], [-3.239, 3.253, -1.87], [0.0, 0.008, -1.87], [0.0, 3.253, -1.87], [-6.478, 0.008, -1.87], [-6.478, 3.253, -1.87], [-4.858, 2.62, -0.935], [-4.858, 0.64, -0.935], [-1.619, 2.62, -0.935], [-1.619, 0.64, -0.935], [-8.097, 2.62, -0.935], [-8.097, 0.64, -0.935], [-1.619, 0.008, 0.935], [-1.619, 3.253, 0.935], [-8.097, 0.008, 0.935], [-8.097, 3.253, 0.935], [-4.858, 0.008, 0.935], [-4.858, 3.253, 0.935], [-3.239, 2.62, 1.87], [-3.239, 0.64, 1.87], [0.0, 2.62, 1.87], [0.0, 0.64, 1.87], [-6.478, 2.62, 1.87], [-6.478, 0.64, 1.87], [0.0, 0.008, 3.74], [0.0, 3.253, 3.74], [-6.478, 0.008, 3.74], [-6.478, 3.253, 3.74], [-3.239, 0.008, 3.74], [-3.239, 3.253, 3.74], [-1.617, 2.614, 4.658], [-1.617, 0.633, 4.688], [-8.098, 2.618, 4.666], [-8.098, 0.635, 4.685], [-4.86, 2.616, 4.657], [-4.857, 0.637, 4.676], [-4.838, 5.216, 6.53], [-8.101, 5.215, 6.54], [-1.595, 5.216, 6.548], [-1.598, 3.236, 6.536], [-4.866, 3.237, 6.537], [-8.099, 3.235, 6.55], [-3.231, 2.592, 7.416], [-6.479, 2.597, 7.46], [-6.466, 0.616, 7.47], [0.005, 2.59, 7.475], [-3.223, 0.615, 7.485], [-9.701, 0.607, 7.532], [-6.435, 5.18, 9.298], [-3.233, 3.232, 9.276], [-3.198, 5.199, 9.344], [0.035, 5.182, 9.395], [-6.496, 3.204, 9.362], [0.009, 3.205, 9.366], [-4.835, 2.603, 10.204], [-8.106, 2.545, 10.291], [-1.632, 2.6, 10.237], [-8.025, 0.566, 10.331], [-4.837, 0.614, 10.273], [-1.587, 0.617, 10.325], [-7.589, 5.209, 12.11], [-2.014, 3.283, 12.018], [-4.666, 3.208, 12.057], [-8.263, 3.185, 12.144], [-4.865, 0.247, 12.168], [-1.677, 0.22, 12.213], [-3.314, 3.094, 13.38], [-8.24, 3.04, 14.005], [-3.33, 0.481, 14.144], [-5.846, 1.734, 14.162], [-5.87, 4.361, 14.212], [-0.931, 1.743, 14.241], [-0.904, 4.36, 14.337], [-8.268, 0.473, 14.356], [-4.226, 4.349, 16.455], [-4.234, 1.752, 16.467], [-6.646, 0.44, 16.485], [-6.644, 3.043, 16.475], [-1.814, 3.043, 16.5], [-9.101, 1.755, 16.574], [-9.074, 4.35, 16.586], [-1.81, 0.441, 16.503], [-0.262, 3.049, 18.816], [-5.111, 3.048, 18.784], [-5.087, 0.434, 18.778], [-0.246, 0.437, 18.853], [-2.675, 1.743, 18.798], [-7.528, 1.742, 18.821], [-2.674, 4.354, 18.792], [-7.522, 4.353, 18.829], [-8.414, 0.434, 21.146], [-3.547, 0.435, 21.116], [-3.563, 3.05, 21.077], [-8.438, 3.047, 21.155], [-1.133, 4.355, 21.132], [-5.998, 4.354, 21.111], [-1.135, 1.74, 21.138], [-6.004, 1.739, 21.101]]}}], "notes_on_the_results": {"notes": ["at electron barriers under 0.37 eV the Fermi level is inside r²SCAN's own conduction band, whose electrons may hold the barrier up"]}, "run_times": ["structure search with the learned potential PET-MAD (156 atoms): 556 s on 16 vCPUs (Intel Xeon).", "r²SCAN relaxation in our DFT code (156 atoms): 453 s on 16 vCPUs (AMD EPYC).", "r²SCAN single point in our DFT code (156 atoms): 1,200 s on 16 vCPUs (AMD EPYC)."]}